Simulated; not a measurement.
{"material": "amorphous Nb₀.₉Sc₀.₁O₂.₄ on 4H-SiC", "family": "amorphous insulators on GaN and silicon carbide", "design": {"channel": "4H-SiC", "host": "Nb", "guest": "Sc", "share": 0.1, "nitrogen": 0}, "what": "one cell of amorphous Nb₀.₉Sc₀.₁O₂.₄", "formula": "Nb27Sc3O72", "method": "Quenched from the melt with the learned potential PET-MAD, which also gave the vibrations, and relaxed with its cell in r²SCAN (our DFT code). The gap with vibrations is from one snapshot, so its difference from the gap at rest is noisy. A gap is at Γ. It passes over one filled level for every 20 anions, and up to as many empty ones that are spread over fewer than ten atoms. Our DFT code is version 0.2.0, and VASP is version 6.6.1, in our patched build r10. PET-MAD gives forces in two ways, as the gradient of its energy and by a quicker direct prediction, which needn't agree with it. This cell was quenched with the gradient, and the glasses in the method's own check against measurements with the direct forces. The optical permittivity is from r²SCAN in VASP.", "check_against_measurements": {"summary": "Barriers for holes were compared with 18 photoemission values from three groups, mostly of simple oxides on GaN. A change of insulator within one group's values was 0.63 eV off, against 1.03 eV for predicting no change, but among the metal oxides alone it was hardly better than predicting no change. Barriers for electrons failed the same check (1.6 eV off, no better than no change), and oxynitrides, the interface's own dipole and the other properties are unchecked.", "properties": {"barrier for holes": {"bar": "missed, with an error in a change of 0.63 eV, where 0.5 was allowed and predicting no change gives 1.03", "least_change_taken_as_resolved": "0.65 eV"}}, "failed": {"barrier for electrons": "an error in a change of 1.63 eV, against a bar of 0.50 and 1.60 for predicting no change"}}, "known_limit": "Against 12 measured cases on GaN and SiC, ten of this method's conduction edges were within about 0.8 eV, as often high as low. MgO's was about 3 eV too low, and that of an oxide of Al and Ti 1.5 eV too high. So a change in the barrier for electrons between insulators was no better than predicting none.", "caveats": ["By our own rule, a cell is partly crystallised if its cations' strongest Bragg peak is over half a perfect crystal's. Glassy ones have 0.15 to 0.4 of it, and some lie between.", "The hybrid's gaps of these glasses can miss those of real films by about 2 eV either way. Silica's is 9.9 eV against a measured 8.9 (Afanas'ev and Stesmans, 2000), and MgO's barriers on GaN are 2.3 eV for holes and 0.1 for electrons, against a measured 1.2 and 2.8 (Supardan and colleagues, 2019)."], "quench_ps": 13.8, "partly_crystallised": false, "density_g_cm3": 3.833, "optical_permittivity_zz": 4.029, "gap_ev": {"r2scan": 3.529, "hse06": 4.566, "dielectric_dependent_pbe0": 5.315, "dielectric_dependent_pbe0_with_vibrations": 4.957}, "cations": {"Nb": {"anions_around": 5.296, "median_bond_angstrom": 1.949}, "Sc": {"anions_around": 5.667, "median_bond_angstrom": 2.099}}, "largest_force_left_ev_angstrom": 0.03, "structure_from_learned_potential": {"lattice_angstrom": [[11.895, 0.0, 0.0], [0.0, 11.895, 0.0], [0.0, 0.0, 11.895]], "sites_fractional": [["O", 0.8715, 0.3392, 0.6561], ["O", 0.7863, 0.6609, 0.7043], ["O", 0.5704, 0.1002, 0.6641], ["O", 0.5042, 0.3508, 0.0236], ["Nb", 0.7482, 0.2459, 0.3352], ["O", 0.2522, 0.2533, 0.8628], ["O", 0.4385, 0.3558, 0.8194], ["O", 0.2103, 0.0682, 0.5546], ["O", 0.0695, 0.2315, 0.5208], ["Sc", 0.1357, 0.9149, 0.2828], ["Nb", 0.2787, 0.3929, 0.762], ["Nb", 0.9694, 0.4084, 0.7541], ["O", 0.6279, 0.2004, 0.443], ["O", 0.8926, 0.4489, 0.8853], ["Nb", 0.5239, 0.1137, 0.516], ["O", 0.8348, 0.8592, 0.036], ["O", 0.6486, 0.2442, 0.8096], ["Nb", 0.5652, 0.0948, 0.8282], ["O", 0.077, 0.2076, 0.0364], ["O", 0.2739, 0.3208, 0.6313], ["O", 0.5433, 0.8642, 0.2257], ["O", 0.3715, 0.7877, 0.6907], ["O", 0.6115, 0.3037, 0.2519], ["O", 0.8103, 0.3877, 0.3324], ["Nb", 0.4123, 0.8305, 0.8617], ["O", 0.7021, 0.5253, 0.1738], ["Nb", 0.6747, 0.6713, 0.8111], ["Nb", 0.0387, 0.6798, 0.6216], ["O", 0.5948, 0.6638, 0.64], ["O", 0.909, 0.483, 0.128], ["O", 0.4664, 0.1581, 0.9305], ["O", 0.4533, 0.8521, 0.0111], ["O", 0.2111, 0.8345, 0.417], ["O", 0.6995, 0.3851, 0.0086], ["Sc", 0.8848, 0.0296, 0.3226], ["Nb", 0.223, 0.2286, 0.4916], ["O", 0.5176, 0.9709, 0.4476], ["Nb", 0.8148, 0.9251, 0.9039], ["Nb", 0.2697, 0.6907, 0.4038], ["Nb", 0.1486, 0.2166, 0.1875], ["O", 0.2382, 0.2072, 0.3414], ["O", 0.305, 0.4327, 0.9882], ["Nb", 0.9684, 0.789, 0.139], ["O", 0.0235, 0.969, 0.417], ["O", 0.6176, 0.7284, 0.4223], ["Sc", 0.9256, 0.1976, 0.5858], ["Nb", 0.3978, 0.8105, 0.1632], ["Nb", 0.3543, 0.2752, 0.9796], ["Nb", 0.0397, 0.137, 0.8985], ["O", 0.2213, 0.5797, 0.293], ["O", 0.0778, 0.6907, 0.785], ["O", 0.0506, 0.801, 0.9948], ["O", 0.6989, 0.8239, 0.8394], ["O", 0.1483, 0.6427, 0.5213], ["O", 0.0963, 0.7634, 0.2198], ["O", 0.3474, 0.5372, 0.7252], ["O", 0.1042, 0.8442, 0.6516], ["O", 0.0439, 0.3056, 0.2707], ["O", 0.9836, 0.5327, 0.6564], ["O", 0.725, 0.8591, 0.5501], ["O", 0.8034, 0.1515, 0.2297], ["O", 0.4693, 0.9635, 0.8057], ["Nb", 0.0869, 0.9742, 0.5618], ["Nb", 0.8097, 0.4979, 0.0162], ["O", 0.785, 0.6079, 0.4176], ["Nb", 0.8416, 0.5472, 0.2889], ["O", 0.1906, 0.397, 0.4478], ["O", 0.8452, 0.1611, 0.4411], ["O", 0.9612, 0.9273, 0.2078], ["O", 0.5038, 0.6962, 0.8331], ["O", 0.9318, 0.8728, 0.8157], ["O", 0.1316, 0.5764, 0.0636], ["O", 0.7513, 0.9328, 0.3346], ["O", 0.0132, 0.2421, 0.7836], ["O", 0.379, 0.6376, 0.5114], ["O", 0.2148, 0.3935, 0.1944], ["O", 0.9018, 0.0714, 0.9238], ["O", 0.7549, 0.6334, 0.9505], ["O", 0.9143, 0.7318, 0.5456], ["O", 0.3922, 0.186, 0.509], ["Nb", 0.0933, 0.832, 0.8494], ["Nb", 0.6142, 0.8699, 0.3654], ["O", 0.6336, 0.5001, 0.8131], ["O", 0.1114, 0.0759, 0.225], ["O", 0.6829, 0.0327, 0.9006], ["O", 0.8668, 0.6873, 0.2041], ["Nb", 0.7415, 0.7134, 0.5479], ["O", 0.4523, 0.4871, 0.1975], ["Nb", 0.5865, 0.3682, 0.8748], ["Nb", 0.5779, 0.4205, 0.1566], ["O", 0.3441, 0.6747, 0.0978], ["Nb", 0.4326, 0.6544, 0.6582], ["O", 0.1153, 0.0082, 0.8553], ["O", 0.3864, 0.7341, 0.309], ["O", 0.2961, 0.2063, 0.1035], ["O", 0.1304, 0.4333, 0.7872], ["Nb", 0.2615, 0.534, 0.1101], ["O", 0.9906, 0.5308, 0.3427], ["O", 0.9751, 0.0454, 0.6379], ["O", 0.2561, 0.8285, 0.8765], ["Nb", 0.1222, 0.4416, 0.3214], ["O", 0.2862, 0.9082, 0.1898]]}, "structure_after_r2scan": {"lattice_angstrom": [[11.742, -0.041, -0.16], [-0.041, 12.142, 0.005], [-0.16, 0.005, 11.533]], "sites_fractional": [["O", 0.8681, 0.3407, 0.6372], ["O", 0.7777, 0.6544, 0.7011], ["O", 0.5822, 0.0965, 0.6714], ["O", 0.5069, 0.3406, 0.0283], ["Nb", 0.7586, 0.2476, 0.3358], ["O", 0.2478, 0.2491, 0.8635], ["O", 0.4424, 0.3447, 0.8159], ["O", 0.2183, 0.0718, 0.5574], ["O", 0.0806, 0.2399, 0.5339], ["Sc", 0.1405, 0.933, 0.2843], ["Nb", 0.279, 0.3967, 0.7704], ["Nb", 0.9611, 0.4082, 0.7448], ["O", 0.6472, 0.1994, 0.4541], ["O", 0.8848, 0.4462, 0.8799], ["Nb", 0.5355, 0.1162, 0.5179], ["O", 0.8385, 0.8386, 0.0459], ["O", 0.6533, 0.2331, 0.8295], ["Nb", 0.5637, 0.0873, 0.8383], ["O", 0.0701, 0.1989, 0.0319], ["O", 0.2819, 0.321, 0.6376], ["O", 0.5381, 0.8731, 0.2255], ["O", 0.3632, 0.7849, 0.6796], ["O", 0.6111, 0.3126, 0.2665], ["O", 0.8243, 0.3852, 0.3259], ["Nb", 0.4119, 0.8289, 0.8516], ["O", 0.711, 0.5267, 0.18], ["Nb", 0.6663, 0.663, 0.8087], ["Nb", 0.0269, 0.6829, 0.6227], ["O", 0.5835, 0.6618, 0.626], ["O", 0.9226, 0.5105, 0.125], ["O", 0.4585, 0.148, 0.9373], ["O", 0.4565, 0.8525, 0.0053], ["O", 0.2088, 0.8588, 0.4327], ["O", 0.7009, 0.3871, 0.0199], ["Sc", 0.901, 0.0438, 0.3045], ["Nb", 0.2323, 0.228, 0.4976], ["O", 0.5277, 0.9813, 0.4409], ["Nb", 0.8081, 0.9099, 0.9142], ["Nb", 0.2426, 0.7112, 0.3893], ["Nb", 0.1399, 0.2206, 0.1908], ["O", 0.2343, 0.2016, 0.3394], ["O", 0.3099, 0.4294, 0.9725], ["Nb", 0.9797, 0.7778, 0.1545], ["O", 0.0219, 0.9729, 0.4188], ["O", 0.6378, 0.7284, 0.3911], ["Sc", 0.936, 0.1939, 0.5935], ["Nb", 0.3936, 0.82, 0.1585], ["Nb", 0.353, 0.2663, 0.9824], ["Nb", 0.0279, 0.1272, 0.8936], ["O", 0.224, 0.5799, 0.2821], ["O", 0.0673, 0.6873, 0.7905], ["O", 0.0569, 0.7919, 0.0072], ["O", 0.6933, 0.8147, 0.8389], ["O", 0.1335, 0.6579, 0.5134], ["O", 0.112, 0.7631, 0.2536], ["O", 0.3432, 0.5368, 0.7243], ["O", 0.1004, 0.8412, 0.6596], ["O", 0.0424, 0.3174, 0.2646], ["O", 0.9763, 0.5361, 0.651], ["O", 0.7049, 0.8585, 0.5405], ["O", 0.7998, 0.16, 0.2187], ["O", 0.4634, 0.9624, 0.7964], ["Nb", 0.099, 0.9693, 0.5622], ["Nb", 0.8124, 0.5026, 0.0159], ["O", 0.782, 0.5863, 0.4356], ["Nb", 0.846, 0.5453, 0.3005], ["O", 0.2099, 0.3943, 0.4424], ["O", 0.8653, 0.162, 0.433], ["O", 0.9739, 0.9191, 0.2029], ["O", 0.4984, 0.693, 0.828], ["O", 0.9261, 0.8643, 0.8234], ["O", 0.1433, 0.5777, 0.0453], ["O", 0.7613, 0.945, 0.3223], ["O", 0.9951, 0.2363, 0.7789], ["O", 0.3552, 0.6403, 0.4978], ["O", 0.2159, 0.3953, 0.1833], ["O", 0.8925, 0.0582, 0.925], ["O", 0.7521, 0.6331, 0.9545], ["O", 0.9007, 0.7416, 0.5453], ["O", 0.4041, 0.192, 0.508], ["Nb", 0.0906, 0.8278, 0.854], ["Nb", 0.6292, 0.8795, 0.3632], ["O", 0.6323, 0.4957, 0.8168], ["O", 0.0745, 0.09, 0.2365], ["O", 0.6726, 0.0158, 0.9197], ["O", 0.8744, 0.6935, 0.2356], ["Nb", 0.7315, 0.7128, 0.5394], ["O", 0.4553, 0.4911, 0.1867], ["Nb", 0.5894, 0.3611, 0.8789], ["Nb", 0.5839, 0.4214, 0.1605], ["O", 0.348, 0.6792, 0.0979], ["Nb", 0.4194, 0.6523, 0.644], ["O", 0.1089, 0.0008, 0.8613], ["O", 0.3704, 0.7546, 0.3121], ["O", 0.2892, 0.2048, 0.1093], ["O", 0.1238, 0.4237, 0.7794], ["Nb", 0.272, 0.5338, 0.1005], ["O", 0.999, 0.5278, 0.354], ["O", 0.9916, 0.0436, 0.6417], ["O", 0.2554, 0.8247, 0.8753], ["Nb", 0.1336, 0.4472, 0.3187], ["O", 0.2789, 0.9185, 0.1768]]}, "run_times": ["r²SCAN and HSE06 on the channel's crystal in our DFT code (8 atoms): 8 s on 16 vCPUs (Intel Xeon).", "melt and quench of the insulator on the channel with PET-MAD, 10 runs (275 atoms): 909 to 4,362 s each on 16 vCPUs (AMD EPYC, Intel Xeon).", "r²SCAN relaxation of the stack in our DFT code, 10 runs (371 atoms): 316 to 991 s each on 16 vCPUs (Intel Xeon).", "melt, quench and vibrations of the glass with PET-MAD, on its energy's gradient, 6 runs (102 atoms): 2,711 to 4,503 s each on 4 vCPUs (AMD EPYC).", "r²SCAN relaxation of the glass in our DFT code, 6 runs (102 atoms): 198 to 515 s each on 16 vCPUs (AMD EPYC, Intel Xeon).", "levels of the glass in our DFT code, once with HSE06 and twice with dielectric-dependent PBE0, 6 runs (102 atoms): 291 to 435 s each on 16 vCPUs (AMD EPYC, Intel Xeon)."]}